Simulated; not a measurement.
{"formula": "K3GdAt6", "space_group": "C2", "property": "electric field gradients and quadrupole couplings", "method": {"name": "r²SCAN+rVV10", "program": "dft", "known_error": "In our tests on 74 crystals, none a known magnet or with a U, 83 quadrupole couplings lay typically 10% from the measured ones, but small ones can be far off, and in four salts with nearly degenerate d orbitals Fe's Mössbauer splittings were mostly 1.6 to 3 times too large."}, "notes": ["The gradients are for atoms at rest. Vzz is the tensor's principal value of largest size. A coupling is the size of eQVzz/h, for the isotope's tabulated quadrupole moment Q (Stone, IAEA, INDC(NDS)-0833, 2021). A site's number counts its element's sites in the structure's order.", "Spin–orbit coupling is left out, which can move the gradients at and beside Gd and At. In our tests it moved some heavy elements' by next to nothing, and Bi's in Bi₂Se₃ by over half.", "The gradient at Gd is less sure than the known error says: in our tests on three metals, Gd's was 0.4 to 1.6 times the measured one.", "We haven't compared a gradient at At1, At2 and At3 with measurement, so the known error doesn't cover it.", "The gradients are those of the magnetic state, whose order, uneven filling of the orbitals or slight distortion can give a site a gradient or an asymmetry that the structure's symmetry forbids. Where it makes a site's atoms differ, the largest is given. An NQR line leaves out the hyperfine field of that order, which would split it.", "The remaining notes are on the crystal's structure and ground state.", "Nearly all the compounds of At from which the hull is built are copies of like elements' compounds, so a missing competing phase is likelier than usual.", "Spin–orbit coupling, left out unless a result names it, is strong in At. In our r²SCAN tests it raised four astatides' formation energies by 0.2 eV per At atom, lowered KAtF₄'s by as much, and narrowed the astatides' gaps by up to 0.9 eV.", "The gap in r²SCAN+rVV10 is typically 20 to 30% too narrow, by our tests.", "With spin–orbit coupling a gap in r²SCAN+rVV10 is usually too narrow, so it needn't be nearer the real one than the gap without.", "r²SCAN+rVV10 can choose the wrong magnetic order, or give one to a crystal that really has none."], "caution": "Some of these results are doubtful; see the notes after them.", "structure": {"cell": {"a": 8.611, "b": 14.728, "c": 8.3, "beta": 111.3}, "sites": [["K", "2a", 0, 0, 0], ["K", "2a", 0, 0.333, 0], ["K", "2b", 0, 0.8474, 0.5], ["Gd", "2a", 0, 0.6664, 0], ["At", "4c", 0.2128, 0.6636, 0.7592], ["At", "4c", 0.2401, 0.8146, 0.2429], ["At", "4c", 0.2337, 0.5185, 0.2477]], "relaxed_in": "r²SCAN+rVV10", "starting_structure": "a guess, made by putting other elements into another crystal's structure, with its cell estimated from like compounds, by learned potentials and a fit to DFT's volumes"}, "values": {"sites": {"K1": {"Vzz_1e21_V_per_m2": 0.46, "asymmetry": 0.06, "Vzz_axis": "at 66° to its shortest bond (to At)", "isotope": "39K", "quadrupole_coupling_size_MHz": 0.669, "highest_NQR_line_MHz": 0.335}, "K2": {"Vzz_1e21_V_per_m2": 0.4, "asymmetry": 0.51, "Vzz_axis": "at 56° to its shortest bond (to At)", "isotope": "39K", "quadrupole_coupling_size_MHz": 0.581, "highest_NQR_line_MHz": 0.303}, "K3": {"Vzz_1e21_V_per_m2": 0.45, "asymmetry": 0.53, "Vzz_axis": "at 90° to its shortest bond (to At)", "isotope": "39K", "quadrupole_coupling_size_MHz": 0.659, "highest_NQR_line_MHz": 0.344}, "Gd": {"Vzz_1e21_V_per_m2": 1.98, "asymmetry": 0.81, "isotope": "155Gd", "quadrupole_coupling_size_MHz": 60.9, "highest_NQR_line_MHz": 33.6}, "At1": {"Vzz_1e21_V_per_m2": 24.9, "asymmetry": 0.54}, "At2": {"Vzz_1e21_V_per_m2": 25.4, "asymmetry": 0.4}, "At3": {"Vzz_1e21_V_per_m2": 33.2, "asymmetry": 0.03}}}, "ground_state": {"method": "r²SCAN+rVV10", "program": "dft", "energy_above_hull_meV_per_atom": 39, "magnetic_order": "ferromagnetic", "kind_of_order_is_decided_in_this_method": false}, "notes_on_the_results": {"notes": ["Where the asymmetry is near 1, Vzz's sign and axis say little.", "The remaining notes are on the crystal's structure and ground state.", "The magnetic order is undecided, since the lowest states are too close to rank with confidence. The spins lie 8.3 Å or more apart and hardly couple, so they would be paramagnetic at all but the lowest temperatures."]}, "run_times": {"this_property": ["r²SCAN+rVV10 single point with electric field gradients (10 atoms, 96 k-points, spin-polarised): 2.5 min on 16 vCPUs (Intel Xeon)."]}}